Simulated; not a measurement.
{"formula": "LaO", "space_group": "P6_3/m", "property": "Bader charges", "method": {"name": "r²SCAN+rVV10, with Bader's analysis of the density", "program": "our DFT code", "known_error": "In our tests on over 100 crystals, our DFT code's and VASP's mean charges of an element differed by 0.01 e in the median, and by about 0.3 e at most, in perchlorates, where our DFT code's match a calculation with all the electrons."}, "notes": ["A Bader charge is not an oxidation state: in a salt it's usually smaller, and in an alloy it also counts how the atoms share the space.", "Our own script averages the atoms' charges, and gives any maximum of the density on a bond between two like atoms of a non-metal or metalloid to those atoms.", "Electrons between the atoms, as in an electride, count as an atom's unless the density has a maximum there."], "structure": {"cell": {"a": 9.137, "c": 4.142}, "sites": [["La", "6h", 0.1078, 0.4127, 0.25], ["O", "6h", 0.0337, 0.6361, 0.25]], "relaxed_in": "r²SCAN+rVV10", "starting_structure": "a calculated one from the Alexandria database"}, "values": {"mean_charges_e": {"La": 1.44, "O": -1.44}, "mean_basin_volumes_Å3": {"La": 33.4, "O": 16.5}}, "ground_state": {"method": "r²SCAN+rVV10", "program": "our DFT code", "energy_above_hull_meV_per_atom": 124, "magnetic_order": "none"}, "notes_on_the_results": {"notes": ["The remaining notes are on the crystal's structure and ground state.", "The crystal lies 124 meV per atom above another structure of this formula, one from the Materials Project in space group Fm-3m."]}, "run_times": {"this_property": ["Our DFT code, r²SCAN+rVV10 single point with Bader charges (12 atoms, 432 k-points): 25 s on 16 vCPUs (Intel Xeon)."]}}